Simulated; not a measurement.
{"formula": "V2Co3Ni3", "space_group": "Pmmm", "property": "magnetic ground state among collinear orders", "method": {"name": "r²SCAN", "program": "dft", "known_error": "On metals of V to Ni other than oxides and halides in our tests, it told rightly whether a magnet has a net moment or is an antiferromagnet in 82 of 96, made strong magnets' net moments 14% too large on average, and gave moments to 13 of 22 that have no magnetic order. Its competing phases and elements may have used any of our builds. Put on one zero, their energies agreed within 0.13 meV per atom in nine of ten, but about one magnetic run in fifty ended in another state."}, "notes": ["The moments are spins alone, and a site's is that within a sphere whose radius is about 0.4 of its atom's shortest bond.", "A label such as Co1 counts that element's sites, in the structure's order.", "Moments that are too large can reverse the polarisation's sign, as they do in iron.", "r²SCAN puts the magnetic metals Cr, Fe and Co too low in energy beside many of their compounds, so one that has been made can seem unstable, most of all where that element is among its competing phases.", "In our tests r²SCAN made most magnetic metals' net moments too large, a few by over half. A weak moment can be several times too large, and even a large one may not be real."], "caution": "Some of these results are doubtful; see the notes after them.", "structure": {"cell": {"a": 3.513, "b": 3.565, "c": 6.975}, "sites": [["V", "2q", 0, 0, 0.2499], ["Co", "1b", 0.5, 0, 0], ["Co", "1d", 0.5, 0, 0.5], ["Co", "1e", 0, 0.5, 0], ["Ni", "1g", 0, 0.5, 0.5], ["Ni", "2t", 0.5, 0.5, 0.2497]], "relaxed_in": "r²SCAN", "starting_structure": "a calculated one from the Alexandria database"}, "values": {"magnetic_order": "ferrimagnetic", "kind_of_order_is_decided_in_this_method": true, "net_moment_μB_per_formula_unit": 0.77, "magnetisation_T": 0.1, "site_moments_μB": {"V": -1.05, "Co1": 1.22, "Co2": 1.04, "Co3": 1.22, "Ni1": -0.06, "Ni2": 0.04}, "spin_polarisation_at_fermi_level_percent": -91, "list_of_orders": [{"order": "the ground state's order (spins opposed in all of the Co1–V pairs at 2.47 Å, all of the Co3–V pairs at 2.49 Å, none of the Co1–Co3 pairs at 2.50 Å and none of the Co1–Co2 pairs at 3.49 Å)", "energy_meV_per_magnetic_atom": 0}, {"order": "spins opposed in all of the Co1–V pairs at 2.47 Å, half of the Co3–V pairs at 2.49 Å, half of the Co1–Co3 pairs at 2.50 Å and none of the Co1–Co2 pairs at 3.49 Å (0.3 μB on V)", "energy_meV_per_magnetic_atom": 35}, {"order": "spins opposed in half of the Co1–Co3 pairs at 2.50 Å and none of the Co1–Co2 pairs at 3.49 Å (no moment on V)", "energy_meV_per_magnetic_atom": 39}]}, "ground_state": {"method": "r²SCAN", "program": "dft", "energy_above_hull_meV_per_atom": 36}, "notes_on_the_results": {"notes": ["By their coarse meshes of k-points, the list's energies can be several meV off.", "The polarisation is averaged over about 0.1 eV, and is negative since it favours the minority spin.", "Spins are opposed in all of the Co1–V pairs at 2.47 Å and in all of the Co2–V pairs at 2.48 Å.", "This is the lowest state found from 28 collinear starts. The list's distances and energies, per V or Co atom, are from rougher runs with fewer k-points, on the structure relaxed from parallel spins. Some spins of a parallel start turned over by themselves, so there is no relaxed parallel state to compare with. The list leaves out further states, from +42 up."]}}